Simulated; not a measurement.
{"formula": "Ag3ZnCr8Se16", "space_group": "R3m", "property": "orbital make-up of the electronic states", "method": {"name": "r²SCAN, with Löwdin's projections of the states", "program": "our DFT code", "known_error": "In our tests on 61 crystals, our DFT code and VASP agreed within 0.05 eV on a centre and 1 point on a share nine times in ten, but another choice of orbitals often changes a share by 10 to 60% of itself, and typically moves a centre by 0.1 eV, or by 0.3 for an early metal's d and 0.7 for a metal's p."}, "notes": ["Our DFT code projects the states on free atoms' orbitals, made orthogonal by Löwdin's method, and our own script averages over energy, so counts and shares are approximate.", "A shell's centre is the mean energy of the middle 80% of its filled states, over all its element's atoms, and its marks are the means around their 10% and 90% points. Its count includes its share of the bonds, so a formally empty shell has one too.", "In our tests against measurement (in arXiv:1505.05245 and arXiv:2007.11150), r²SCAN put the d states of Zn and Cd 1.6 to 3.2 eV too high.", "Energies are from the Fermi level, and states are counted down to −12 eV, or −17 for Zn 3d, Cr 3d and Se 4p. A shell may have gaps between its marks, so its centre is a mean and needn't be a level. Weight in a distant band can pull a mark far out, and the centre too.", "Densities of states are of both spins, and are converged to about 5%, except beside narrow peaks and in dips. Those at the Fermi level are averaged over about 0.1 eV, so beside a steep edge they take in its tail.", "The rest of the states lies in shells that aren't named, such as most elements' outer s, or in no orbital, as between the atoms. Most metals' empty p shells aren't projected on, so their neighbours' counts and shares take in part of that weight.", "These states are calculated without spin–orbit coupling, which would split Se 4p.", "The remaining notes are on the crystal's structure and ground state.", "Without a U, r²SCAN can turn an insulating sulfide or selenide with moments into a metal, as r²SCAN did GaV₄S₈ in our tests, though most such metals had no gap in HSE06 either.", "r²SCAN can give a metal moments that are too large, or that the real one lacks, and can choose the wrong order."], "values": {"filled_shells": {"Ag 4d": {"electrons_per_atom": 9.7, "centre_eV": -3.82, "lower_mark_eV": -4.9, "upper_mark_eV": -1.8}, "Zn 3d": {"electrons_per_atom": 10.0, "centre_eV": -6.96, "lower_mark_eV": -7.0, "upper_mark_eV": -6.7}, "Cr 3d": {"electrons_per_atom": 4.7, "centre_eV": -2.01, "lower_mark_eV": -4.6, "upper_mark_eV": -0.8}, "Se 4p": {"electrons_per_atom": 4.6, "centre_eV": -2.82, "lower_mark_eV": -5.0, "upper_mark_eV": -0.8}}, "states_at_the_fermi_level_per_eV_per_atom": 0.35, "mean_states_per_eV_per_atom_in_ranges_from_the_fermi_level": {"−1.5 to 0 eV": 0.84, "−0.3 to 0 eV": 0.37, "0 to 0.3 eV": 0.28, "0 to 1.5 eV": 0.1}, "shares_at_the_fermi_level_percent": {"Se 4p": 71, "Cr 3d": 18, "Ag 4d": 7, "the rest": 4}, "states_at_the_fermi_level_per_eV_per_atom_of_its_element": {"Ag 4d": 0.23, "Zn 3d": 0.015, "Cr 3d": 0.22, "Se 4p": 0.44}}, "structure": {"cell": {"a": 7.52, "c": 36.901}, "sites": [["Ag", "3a", 0, 0, 0], ["Ag", "3a", 0, 0, 0.1252], ["Ag", "3a", 0, 0, 0.4991], ["Zn", "3a", 0, 0, 0.6244], ["Cr", "3a", 0, 0, 0.3125], ["Cr", "3a", 0, 0, 0.8125], ["Cr", "9b", 0.1655, 0.8345, 0.896], ["Cr", "9b", 0.1667, 0.8333, 0.3948], ["Se", "3a", 0, 0, 0.1947], ["Se", "3a", 0, 0, 0.4299], ["Se", "3a", 0, 0, 0.6911], ["Se", "3a", 0, 0, 0.931], ["Se", "9b", 0.1485, 0.8515, 0.7678], ["Se", "9b", 0.1543, 0.8457, 0.2692], ["Se", "9b", 0.1843, 0.8157, 0.0225], ["Se", "9b", 0.1844, 0.8156, 0.523]], "relaxed_in": "r²SCAN", "starting_structure": "a guess, made by putting other elements into another crystal's structure, and relaxing or resizing it with learned potentials"}, "ground_state": {"method": "r²SCAN", "program": "our DFT code", "energy_above_hull_meV_per_atom": 2, "magnetic_order": "ferromagnetic"}, "notes_on_the_results": {"notes": ["Within 1.5 eV of the Fermi level the density of states, per eV and atom and averaged over about 0.1 eV, is highest (1.79) at −1.25 eV. It stays above half of that from −2.98 to −1.07 eV, which reaches beyond those 1.5 eV. Unaveraged, it is under 0.002, as in a gap or a very light band, from about +0.53 to +1.18 eV.", "The remaining notes are on the crystal's structure and ground state.", "The ground state's Fermi level lies about 0.5 eV below a gap of about 0.7 eV, with 3 holes between them for every 28 atoms."]}, "run_times": {"this_property": ["Our DFT code, r²SCAN single point with density of states (28 atoms, 6×6×6 k-mesh, 10×10×10 k-mesh for the density of states, spin-polarised): 15 min on 16 vCPUs (AMD EPYC)."]}}